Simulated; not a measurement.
{"formula": "Rb4AgAuAs2", "space_group": "C2/m", "property": "Bader charges", "method": {"name": "r²SCAN+rVV10, with Bader's analysis of the density", "program": "our DFT code", "known_error": "In our tests on over 100 crystals, our DFT code's and VASP's mean charges of an element differed by 0.01 e in the median, and by about 0.3 e at most, in perchlorates, where our DFT code's match a calculation with all the electrons."}, "notes": ["A Bader charge is not an oxidation state: in a salt it's usually smaller, and in an alloy it also counts how the atoms share the space.", "Our own script averages the atoms' charges, and gives any maximum of the density on a bond between two like atoms of a non-metal or metalloid to those atoms.", "The values leave out spin–orbit coupling.", "The remaining notes are on the crystal's structure and ground state.", "The gap in r²SCAN+rVV10 is typically 20 to 30% too narrow, by our tests."], "values": {"mean_charges_e": {"Rb": 0.73, "Ag": -0.19, "Au": -0.6, "As": -1.07}, "mean_basin_volumes_Å3": {"Rb": 28.9, "Ag": 29.4, "Au": 33.5, "As": 37.9}}, "structure": {"cell": {"a": 7.908, "b": 10.367, "c": 6.204, "beta": 90.46}, "sites": [["Rb", "8j", 0.1466, 0.3292, 0.7468], ["Ag", "2a", 0, 0, 0], ["Au", "2c", 0, 0, 0.5], ["As", "4i", 0.2512, 0, 0.7492]], "relaxed_in": "r²SCAN+rVV10", "starting_structure": "a calculated one from the Open Quantum Materials Database"}, "ground_state": {"method": "r²SCAN+rVV10", "program": "our DFT code", "energy_above_hull_meV_per_atom": 0, "magnetic_order": "none"}, "run_times": {"this_property": ["Our DFT code, r²SCAN+rVV10 single point with Bader charges (8 atoms, 144 k-points): 23 s on 4 vCPUs (AMD EPYC)."]}}